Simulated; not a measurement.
{"formula": "K3Ni2PaO6", "space_group": "C2/m", "property": "refractive index and optical absorption", "method": {"name": "r²SCAN+U by independent particles, moved to HSE06's gap, without excitons, local fields, phonons or spin–orbit coupling", "program": "dft", "known_error": "We have no test on magnets, and in our tests on 54 other crystals with direct gaps over 1.2 eV, it missed the refractive index measured below the gap by 3% on average."}, "notes": ["In a magnet one shift for all transitions is crude, and those within an ion's own shell, which colour many such crystals, are missing. If p, d or f levels of Pa form a band edge, spin–orbit coupling mixes them, which can brighten a weak or forbidden transition, though not one that parity forbids, and can shrink the spread between polarisations. r²SCAN+U misplaces the f levels of Pa, so the transitions from or to them are unreliable.", "Spin–orbit coupling, which is left out, narrows the band gap by an estimated 0.18 eV, and may move the onsets by as much.", "The onsets share the error of HSE06's gap. In our tests on 44 magnetic insulators of 3d metals, HSE06 missed the measured gap, mostly an edge of absorption, by 0.7 eV on average, and was usually too wide.", "Coordinates of k are in the reciprocal axes of the conventional cell.", "The remaining notes are on the crystal's structure and ground state.", "Few compounds of Pa have been made, so a missing competing phase is likelier than usual.", "In our tests on oxides of divalent Mn or Ni, the gap in r²SCAN with a U was mostly too narrow, by up to 1.8 eV.", "With spin–orbit coupling a gap in r²SCAN+U is usually too narrow, so it needn't be nearer the real one than the gap without.", "r²SCAN+U can choose the wrong magnetic order, or give one to a crystal that really has none."], "caution": "Some of these results are doubtful; see the notes after them.", "structure": {"cell": {"a": 5.573, "b": 9.68, "c": 6.408, "beta": 106.49}, "sites": [["K", "2a", 0, 0, 0], ["K", "4g", 0, 0.3237, 0], ["Ni", "4h", 0, 0.1666, 0.5], ["Pa", "2d", 0, 0.5, 0.5], ["O", "4i", 0.2257, 0, 0.6867], ["O", "8j", 0.2297, 0.3318, 0.6832]], "relaxed_in": "r²SCAN+U (U = 2.4 eV on Ni)", "starting_structure": "a calculated one from the Alexandria database"}, "values": {"refractive_index_at_long_wavelengths": 1.88, "electronic_permittivity": 3.54, "refractive_index_at_589_nm": 1.91, "refractive_index_at_589_nm_by_polarisation": {"perpendicular to the ab plane": 1.85, "along b": 1.94, "along a": 1.94}, "birefringence_at_long_wavelengths": 0.076, "birefringence_at_589_nm": 0.084, "abbe_number": 41, "onset_of_direct_absorption_at_1_per_μm_eV": 5.05, "onset_above_band_gap_eV": 0.26, "onset_of_direct_absorption_at_10_per_μm_eV": 5.76, "direct_absorption_at_589_nm_per_μm": 0, "efficiency_of_an_ideal_solar_cell_0.5_μm_thick_by_direct_absorption_percent": 0.0}, "ground_state": {"method": "r²SCAN+U", "program": "dft", "energy_above_hull_meV_per_atom": 82, "magnetic_order": "ferromagnetic", "kind_of_order_is_decided_in_this_method": false}, "notes_on_the_results": {"notes": ["Every transition is moved up by 1.54 eV, which makes the least direct gap 4.98 eV, as in HSE06. The band gap in HSE06 is 4.79 eV, and without a phonon or the flip of a spin nothing is absorbed between the two.", "The transition across r²SCAN+U's least direct gap, at a point near k = (0, 0.56, 0.5), is weak: its Kane energy 2|p|²/m is 0.01 eV, as a mean over polarisations. The first transition at that point whose mean Kane energy is 1 eV or more lies 2.45 eV higher.", "Some polarisation reaches 1 per μm at 5.02 eV, but from 5.22 to 5.40 eV none does, and only at 5.47 eV do they all. The first polarisation lies at 8° from a and the last at 7° from c, 59° apart. In between, the strongest absorption falls back to 0.22 per μm, at 5.32 eV.", "Up to 12 eV, the mean ε₂, smoothed by 0.1 eV, has peaks of 2.9 at 6.3 eV, 4.9 at 8.0 eV and 3.4 at 10.2 eV.", "A weaker band lies below the main absorption, and the onset at 1 per μm may be either's.", "The remaining notes are on the crystal's structure and ground state.", "The magnetic order is undecided, since the lowest states are too close to rank with confidence."]}, "run_times": {"this_property": ["HSE06 single point with band energies (12 atoms, 36 k-points, bands at 6 k-points, spin-polarised): 3.3 min on 16 vCPUs (Intel Xeon).", "r²SCAN+U single point with independent-particle optics, 2 runs (12 atoms, 240 k-points, spin-polarised): 58 s (1 k-point for the optics, 42 empty bands) and 8.0 min (59 empty bands, k·p interpolation between the k-points) on 16 vCPUs (Intel Xeon).", "Together these used 3.3 vCPU-hours."]}}